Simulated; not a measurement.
{"title": "Co-reactant's ligand exchange, on hydroxylated rutile SnO₂(110), with 4.7 terminal OH and 4.7 bridging OH per nm²: first ZnEt₂ binds at O–H and loses Et as C₂H₆; and in this step H₂O replaces the grafted group's Et with OH, releasing C₂H₆", "sort": "co-reactant's ligand exchange", "process": "Steps of this sort occur in a co-reactant's half-cycle of atomic layer deposition. These molecules and this surface are one of many combinations that were calculated for comparison, and need not be a working process.", "equation": "O–ZnEt* + H₂O → O–Zn(OH)* + C₂H₆", "notation": "A star marks what is bound to the surface. The atoms before a grafted atom count the surface's hydrogens that its ligands have taken, and it may be bonded to more. Et is ethyl.", "surface": "hydroxylated rutile SnO₂(110), with 4.7 terminal OH and 4.7 bridging OH per nm², carrying the product of O–H* + ZnEt₂ → O–ZnEt* + C₂H₆. Its Zn atom is bonded to one O and one OH of the face's own", "molecules": ["ZnEt₂, diethylzinc (DEZ)", "H₂O, water", "C₂H₆, ethane"], "series": [{"series": "on several surfaces: first ZnEt₂ binds at X–H and loses Et as C₂H₆; and in this step H₂O replaces the grafted group's Et with OH, releasing C₂H₆", "what_changes": "the surface", "here": "hydroxylated rutile SnO₂(110), with 4.7 terminal OH and 4.7 bridging OH per nm²"}, {"series": "on hydroxylated rutile SnO₂(110), with 4.7 terminal OH and 4.7 bridging OH per nm²: first ZnL₂ binds at O–H and loses L as HL; and in this step H₂O replaces the grafted group's L with OH, releasing HL", "what_changes": "the ligand L", "here": "Et"}], "method": {"slab": "The slab was cut from the bulk crystal, with 4 trilayers, of which the lowest 2 are held. Water was split on it, at places that were sought with the learned potential PET-MAD and ranked in r²SCAN+rVV10. Its back has the same ending, which is held too. The cell has r²SCAN+rVV10's own lattice constants. Binding on this face changes with the number of layers. On the bare slab, split water is bound about 0.1 eV (6%) more weakly than with five or six. For this record DFT relaxed all but the 90 held atoms of the slab's 187 (Sn₄₈ZnC₂H₂₈O₁₀₈), in a periodic cell of 11.71 by 11.71 Å at 70° (1.29 nm²) that is 32.5 Å high.", "dft": "Plane-wave PAW DFT in our DFT code, with a cutoff of 540 eV (around which the plane waves fade out), the Γ point alone, Gaussian smearing of 0.01 eV and a dipole correction. Each gas is one molecule in a box, at the same cutoff. Structures were converged on r²SCAN+rVV10's own forces, to 0.03 eV/Å unless a doubt says otherwise, by our optimiser, in which a learned potential only chooses the next point. Each energy is then a single point with a search for lower electronic states, magnetic ones included. The values in HSE06-D3(BJ), rev-vdW-DF2 and RPBE are such single points on r²SCAN+rVV10's structures, and not those methods' own minima or saddles. RPBE has no dispersion term, so can put a state that dispersion binds, as it does a large adsorbed molecule, far too high.", "search": "Paths were searched with the potential PET-MAD (PET-MAD-S 1.6, learned from r²SCAN without spin), with D3(BJ) added. From 4 choices of reacting atoms it relaxed 263 poses with the bonds half made, tried to climb from 34 of them to saddles, and drove the bonds from 20 other starts, and found 29 paths, repeats included. The choices were of these sorts: at the grafted Zn, with the molecule's hydrogen going straight to the Et; at the grafted Zn, with the molecule's proton passed on by an OH bonded to two Sn; at the grafted Zn, with the molecule's proton passed on by an OH bonded to one Sn; at the grafted Zn, with the molecule's proton passed on by an OH bonded to one Sn and one Zn. A second learned potential made 163 further searches for saddles and relaxed 200 poses of the adsorbed gas. 7 of the lowest paths were then tried in DFT. The record gives one that runs downhill from the gas if there is one, and otherwise the lowest, preferring those without side reactions. Each saddle has a negative curvature in DFT, and was followed down on both sides. A lower path, or another reaction altogether, may exist. Any barrier between the gas and the path's start wasn't searched for in DFT.", "zero_point_terms": "They are harmonic, from the vibrations of 16 atoms at and around the reacting bonds, with all the others held. Each is for r²SCAN+rVV10's own states, and needn't suit a method whose value is between others.", "warnings": "The optimiser's points go through the program's interface for dynamics, which can warn of a trajectory's energy whenever the search jumps to an unrelated structure. A real change of electronic state at a given structure shows against its single point, and is then listed as a doubt."}, "known_errors": ["This sort of step missed our check against measurements. Against 4 measured apparent activation energies, of silanes with silica's OH and of water with Al–CH₃, with zero-point terms added, r²SCAN+rVV10 was off by 0.27 eV on average (31% of their mean size), and too low in 2. On the same structures the error was 0.26 eV (30%) in HSE06-D3(BJ), 0.28 eV (33%) in rev-vdW-DF2, 0.48 eV (56%) in RPBE. Of 5 differences over 0.3 eV between those cases, r²SCAN+rVV10 had the right sign in 3, and was off by 0.45 eV (55%) on average. One reference was measured in supercritical CO₂, and one is our slope through two measured rates. No barrier of a metal precursor, or on a nitride, was checked. As a rough test of energies, one molecule's ligand exchanges in r²SCAN+rVV10 released this share of a whole cycle's measured heat, which includes the film's condensation: 72% for Al₂O₃.", "In 97 random steps of this kind, searched with one potential, a second search with twice the tries found a path more than 0.1 eV lower, or one with no barrier, in 16, where barriers averaged 0.9 eV. Three slower ones hadn't ended, and neither search can find a mechanism that wasn't among its routes.", "On our structures, mostly of non-metals, VASP's single points repeated 133 of r²SCAN+rVV10's barriers to 0.008 eV on average (1% of their mean size), and 159 reaction energies to 0.012 eV (1%). A finer k-mesh moved such values by under 0.01 eV on average (under 1%), and by 0.17 eV at most.", "Energies are electronic ones, extrapolated to no smearing, with no zero-point, thermal or entropy terms and no spin–orbit coupling. They hold for this slab and coverage, and the slab's size wasn't varied for this case."], "doubts": ["Some of these results are doubtful; see the notes after them."], "reacting_bonds": {"site_and_mechanism": "at the grafted Zn, with the molecule's hydrogen going straight to the Et", "bonds_to_form": ["H189–C182", "Zn180–O188"], "bonds_to_break": ["O188–H189", "Zn180–C182"]}, "outcome": "One saddle was found on the path.", "values": [{"quantity": "barrier"}, {"quantity": "saddle's energy from the gas"}, {"quantity": "reverse barrier, with further reactions"}, {"quantity": "adsorption energy", "definition": "The energy of the path's start less that of the reactants apart. It's negative where the gas binds, before it reacts. Only places near the reacting sites were searched.", "eV": {"r²SCAN+rVV10": -0.92, "HSE06-D3(BJ)": -0.85, "rev-vdW-DF2": -0.73, "RPBE": -0.27}, "agreement": "The slab's 3 methods with dispersion agree on the sign, and span 0.19 eV, or 21% of r²SCAN+rVV10's value. RPBE, without dispersion, has the same sign as r²SCAN+rVV10.", "zero_point_term_to_add_eV": {"r²SCAN+rVV10": 0.09}}, {"quantity": "reaction energy, with further reactions", "definition": "The energy of the products apart less that of the reactants apart. It's negative where the step releases energy. The surface after was relaxed from this path's end, and may not be in its lowest form. It isn't that of the equation as written, since other bonds have changed too (in the surface after the step, H167–O188 formed).", "eV": {"r²SCAN+rVV10": -0.94, "HSE06-D3(BJ)": -0.89, "rev-vdW-DF2": -0.76, "RPBE": -0.68}, "agreement": "The slab's 3 methods with dispersion agree on the sign, and span 0.18 eV, or 19% of r²SCAN+rVV10's value. RPBE, without dispersion, has the same sign as r²SCAN+rVV10.", "zero_point_term_to_add_eV": {"r²SCAN+rVV10": 0.1}}, {"quantity": "reaction energy to the lowest product found", "definition": "The same equation's energy, to the lowest product of a separate search over sites and conformers, which a learned potential proposed and DFT relaxed. No path to that product was calculated. This case's series take this value. Its route or site, before it relaxed: at the grafted Zn, with the molecule's hydrogen going straight to the Et. In it Zn180 is bonded to O188, O161 and O173; O188 is bonded to H190 and Zn180.", "eV": {"r²SCAN+rVV10": -0.53, "HSE06-D3(BJ)": -0.44, "rev-vdW-DF2": -0.41, "RPBE": -0.45}, "agreement": "The slab's 3 methods with dispersion agree on the sign, and span 0.12 eV, or 23% of r²SCAN+rVV10's value. RPBE, without dispersion, has the same sign as r²SCAN+rVV10."}, {"quantity": "reaction energy before anything leaves, with further reactions", "definition": "The energy of the path's end less that of the reactants apart. It isn't that of the equation as written, since other bonds have changed too (in the path's end, H167–O188 formed).", "eV": {"r²SCAN+rVV10": -1.39, "HSE06-D3(BJ)": -1.31, "rev-vdW-DF2": -1.09, "RPBE": -0.55}, "agreement": "The slab's 3 methods with dispersion agree on the sign, and span 0.30 eV, or 22% of r²SCAN+rVV10's value. RPBE, without dispersion, has the same sign as r²SCAN+rVV10.", "zero_point_term_to_add_eV": {"r²SCAN+rVV10": 0.13}}, {"quantity": "desorption energy of what leaves, with further reactions", "definition": "The energy of the products apart less that of the path's end. It includes the surface's relaxation afterwards, and no barrier to it was searched for. It isn't that of the equation as written, since other bonds have changed too (in the surface after the step, H167–O188 formed; in the path's end, H167–O188 formed).", "eV": {"r²SCAN+rVV10": 0.45, "HSE06-D3(BJ)": 0.42, "rev-vdW-DF2": 0.34, "RPBE": -0.13}, "agreement": "The slab's 3 methods with dispersion agree on the sign, and span 0.11 eV, or 24% of r²SCAN+rVV10's value. RPBE, without dispersion, has the opposite sign to r²SCAN+rVV10.", "zero_point_term_to_add_eV": {"r²SCAN+rVV10": -0.03}}], "states": {"about": "All of these are r²SCAN+rVV10's, unless a key names another method. An atom's number is its place in the cell, and a bonded neighbour is any atom within about 1.3 times the sum of the covalent radii, which at a saddle can be a mere contact. Energies count from the surface before the step, with any arriving gas far away. An imaginary wavenumber is from DFT's curvature along a direction that the optimiser's model gave, so its size is a lower limit. Stiff vibrations are the harmonic ones above 1300 cm⁻¹, of the atoms around the reacting bonds alone. A slab's gap and edges are those of the whole thin slab at its k-points, surface states and underside included, so they aren't the material's own. Where a molecule has no bound empty level, its LUMO is a state of its box. The dipole is the whole cell's, and is positive where its positive end is on top.", "in_order": [{"state": "the surface before the step", "is": "a minimum", "lengths_Å": {"Zn180–C182": 1.94}, "bonded_neighbours_Å": {"Zn180": "C182 1.94, O173 1.97, O161 1.97", "C182": "H186 1.09, H187 1.09, C181 1.53, Zn180 1.94"}, "bader_charges_e": {"Zn180": 1.04, "C182": -0.27}, "gap_eV": {"r²SCAN+rVV10": 1.17, "HSE06-D3(BJ)": 1.82}, "band_edges_from_the_vacuum_eV": {"r²SCAN+rVV10": {"highest_filled": -6.2, "lowest_empty": -5.03}, "HSE06-D3(BJ)": {"highest_filled": -6.71, "lowest_empty": -4.89}}, "dipole_e_Å": 0.11}, {"state": "the arriving gas", "is": "a molecule of H₂O", "lengths_Å": {"O188–H189": 0.96}, "stiff_vibrations_per_cm": [1642, 3811, 3913], "bonded_neighbours_Å": {"O188": "H189 0.96, H190 0.96", "H189": "O188 0.96"}, "bader_charges_e": {"O188": -1.13, "H189": 0.57}, "homo_lumo_gap_eV": {"r²SCAN+rVV10": 7.22, "HSE06-D3(BJ)": 7.97}}, {"state": "the path's start", "is": "a minimum", "energy_eV": -0.92, "lengths_Å": {"H189–C182": 3.47, "Zn180–O188": 2.17, "O188–H189": 0.96, "Zn180–C182": 1.96}, "bonded_neighbours_Å": {"Zn180": "C182 1.96, O161 2.00, O173 2.02, O188 2.17", "C182": "H186 1.09, H187 1.10, C181 1.53, Zn180 1.96", "O188": "H189 0.96, H190 1.04, Zn180 2.17", "H189": "O188 0.96"}, "bader_charges_e": {"Zn180": 1.1, "C182": -0.28, "O188": -1.24, "H189": 0.59, "sum over the atoms from the gas": 0.01}, "gap_eV": {"r²SCAN+rVV10": 0.78, "HSE06-D3(BJ)": 1.39}, "dipole_e_Å": 0.28}, {"state": "the saddle", "is": "a saddle", "energy_eV": 0.2, "lengths_Å": {"H189–C182": 1.44, "Zn180–O188": 2.12, "O188–H189": 1.24, "Zn180–C182": 2.12}, "angles_deg": {"O188–H189–C182": 164, "Zn180–C182–H189": 56, "H189–O188–Zn180": 57, "C182–Zn180–O188": 78}, "imaginary_wavenumber_per_cm": 1381, "bonded_neighbours_Å": {"Zn180": "H189 1.78, O161 1.92, O173 1.94, O188 2.12, C182 2.12", "C182": "H187 1.09, H186 1.10, C181 1.53, Zn180 2.12", "O188": "H190 0.99, H189 1.24, Zn180 2.12", "H189": "O188 1.24, Zn180 1.78"}, "bader_charges_e": {"Zn180": 1.26, "C182": -0.39, "O188": -1.25, "H189": 0.45}, "gap_eV": {"r²SCAN+rVV10": 1.25, "HSE06-D3(BJ)": 2.04}, "dipole_e_Å": 0.22}, {"state": "the path's end", "is": "a minimum", "energy_eV": -1.39, "lengths_Å": {"H189–C182": 1.1, "Zn180–O188": 1.93, "O188–H189": 2.72, "Zn180–C182": 2.62}, "bonded_neighbours_Å": {"Zn180": "O161 1.90, O173 1.91, O188 1.93", "C182": "H187 1.09, H186 1.10, H189 1.10, C181 1.52", "O188": "H190 1.01, H167 1.02, Zn180 1.93", "H189": "C182 1.10"}, "bader_charges_e": {"Zn180": 1.32, "C182": 0.01, "O188": -1.26, "H189": -0.04}, "gap_eV": {"r²SCAN+rVV10": 2.25, "HSE06-D3(BJ)": 3.34}, "dipole_e_Å": 0.42, "other_bonds_since_the_reactants": "H167–O188 formed, and O160–H167 parted"}, {"state": "the surface after the step", "is": "a minimum", "lengths_Å": {"Zn180–O188": 1.92}, "stiff_vibrations_per_cm": [1700, 2706, 2962, 3452], "bonded_neighbours_Å": {"Zn180": "O173 1.90, O161 1.90, O188 1.92", "O188": "H190 1.01, H167 1.02, Zn180 1.92"}, "bader_charges_e": {"Zn180": 1.33, "O188": -1.24}, "gap_eV": {"r²SCAN+rVV10": 2.25, "HSE06-D3(BJ)": 3.35}, "band_edges_from_the_vacuum_eV": {"r²SCAN+rVV10": {"highest_filled": -7.18, "lowest_empty": -4.93}, "HSE06-D3(BJ)": {"highest_filled": -8.05, "lowest_empty": -4.71}}, "dipole_e_Å": 0.18, "other_bonds_since_the_reactants": "H167–O188 formed, and O160–H167 parted"}, {"state": "the leaving gas", "is": "a molecule of C₂H₆", "lengths_Å": {"H189–C182": 1.09}, "bonded_neighbours_Å": {"C182": "H189 1.09, H186 1.09, H187 1.09, C181 1.52", "H189": "C182 1.09"}, "bader_charges_e": {"C182": 0.06, "H189": -0.02}, "homo_lumo_gap_eV": {"r²SCAN+rVV10": 8.37, "HSE06-D3(BJ)": 8.77}}]}, "structures": {"about": "Positions in Å of the reacting groups and the atoms that hold them, with the vacuum along +z. The slab is periodic in its plane, so two bonded atoms may be printed a cell apart. The minima and saddles are r²SCAN+rVV10's.", "the path's start": "O161 4.06 10.95 19.76; H167 6.74 12.41 20.61; O173 5.65 8.42 20.56; Zn180 4.66 9.97 21.39; C181 2.38 11.17 22.70; C182 3.40 10.05 22.90; H183 1.68 11.25 23.55; H184 2.86 12.15 22.60; H185 1.78 11.02 21.80; H186 2.90 9.09 23.00; H187 3.96 10.20 23.83; O188 6.52 11.04 21.69; H189 6.68 11.17 22.63; H190 7.36 10.59 21.29", "the saddle": "O161 4.04 10.97 19.78; H167 6.70 12.36 20.65; O173 5.64 8.36 20.56; Zn180 5.00 10.09 21.19; C181 3.75 11.90 23.29; C182 4.54 10.59 23.19; H183 3.11 11.93 24.17; H184 4.43 12.75 23.34; H185 3.12 12.05 22.41; H186 3.85 9.73 23.15; H187 5.12 10.39 24.09; O188 6.61 11.36 21.71; H189 5.77 10.96 22.54; H190 7.43 10.82 21.57", "the path's end": "O161 4.04 11.00 19.79; H167 6.64 12.00 21.07; O173 5.66 8.29 20.57; Zn180 5.21 10.10 20.99; C181 2.16 10.95 22.55; C182 3.32 9.99 22.80; H183 1.22 10.41 22.47; H184 2.08 11.67 23.37; H185 2.31 11.50 21.62; H186 3.37 9.22 22.01; H187 3.21 9.43 23.73; O188 6.61 11.20 21.71; H189 4.27 10.54 22.91; H190 7.46 10.73 21.43"}, "notes_on_the_results": {"doubts": ["By the path's end, H167–O188 formed, and O160–H167 parted too. The equation doesn't show that, and the energies include it.", "Another proposed path, which might be lower, came to nothing in DFT. What stays took another site."]}, "run_times": ["search for the lowest product with the learned potential PET-MAD and D3(BJ), 2 runs (190 to 195 atoms): 638 to 1,006 s each on 16 vCPUs (AMD EPYC).", "first guesses at the step's saddles with the learned potential PET-MAD and D3(BJ), 2 runs (190 to 195 atoms): 596 to 919 s each on 16 vCPUs (AMD EPYC).", "relaxations with a learned potential, and not DFT, 3 runs (182 to 190 atoms): 45 to 64 s each on one shared H100.", "checks of the proposed structures with the learned potential PET-MAD and D3(BJ), 3 runs (190 to 195 atoms): 55 to 506 s each on 8 vCPUs (AMD EPYC, Intel Xeon).", "r²SCAN+rVV10 relaxation in our DFT code, with the learned potential PET-MAD choosing the steps, 15 runs (180 to 190 atoms): 51 to 221 s each on 16 vCPUs (AMD EPYC, Intel Xeon).", "r²SCAN+rVV10 single point in our DFT code, with a search for lower electronic states, 18 runs (180 to 190 atoms): 71 to 226 s each on 16 vCPUs (AMD EPYC, AMD EPYC 9755, AMD EPYC 9R45, Intel Xeon, Intel Xeon 6975P-C).", "r²SCAN+rVV10 relaxation of a molecule in our DFT code, with the learned potential PET-MAD choosing the steps, 4 runs (3 to 15 atoms): 12 to 30 s each on 8 vCPUs (AMD EPYC, Intel Xeon).", "r²SCAN+rVV10 single point of a molecule in our DFT code, with a search for lower electronic states, 4 runs (3 to 15 atoms): 15 to 53 s each on 8 vCPUs (AMD EPYC, Intel Xeon).", "relaxations with the learned potential PET-MAD and D3(BJ), 2 runs (182 to 187 atoms): 106 to 234 s each on 16 vCPUs (Intel Xeon).", "search for the step's paths with the learned potential PET-MAD and D3(BJ) (190 atoms): 15,334 s on 16 vCPUs (AMD EPYC).", "searches for saddles and their ends with a learned potential, and not DFT, 3 runs (190 atoms): 39 to 915 s each on one shared H100.", "turning groups about their bonds, with no energies: 5 s on 4 vCPUs (Intel Xeon).", "r²SCAN+rVV10 search for saddles and their ends in our DFT code, with the learned potential PET-MAD choosing the steps (190 atoms): 4,565 s on 16 vCPUs (AMD EPYC).", "rev-vdW-DF2 single point in our DFT code, with a search for lower electronic states, 2 runs (182 to 187 atoms): 116 s each on 16 vCPUs (AMD EPYC, Intel Xeon).", "RPBE single point in our DFT code, with a search for lower electronic states, 2 runs (182 to 187 atoms): 132 to 142 s each on 16 vCPUs (AMD EPYC, Intel Xeon).", "HSE06-D3(BJ) single point in our DFT code, with a search for lower electronic states, 2 runs (182 to 187 atoms): 19 to 30 s each on one H100.", "ωB97M-V single point in our DFT code, with a search for lower electronic states (182 atoms): 36 s on one H100.", "rev-vdW-DF2 single point of a molecule in our DFT code, with a search for lower electronic states, 2 runs (3 to 8 atoms): 11 to 47 s each on 8 vCPUs (AMD EPYC, Intel Xeon).", "RPBE single point of a molecule in our DFT code, with a search for lower electronic states, 2 runs (3 to 8 atoms): 6 s each on 8 vCPUs (AMD EPYC).", "HSE06-D3(BJ) single point of a molecule in our DFT code, with a search for lower electronic states, 2 runs (3 to 8 atoms): 12 to 13 s each on 8 vCPUs (AMD EPYC).", "rev-vdW-DF2 single points on 4 structures in our DFT code, with a search for lower electronic states (190 atoms): 289 s on 16 vCPUs (AMD EPYC).", "RPBE single points on 4 structures in our DFT code, with a search for lower electronic states (190 atoms): 271 s on 16 vCPUs (AMD EPYC).", "HSE06-D3(BJ) single points on 4 structures in our DFT code, with a search for lower electronic states (190 atoms): 1,863 s on 16 vCPUs (AMD EPYC).", "r²SCAN+rVV10 force constants by finite differences in our DFT code, 5 runs (182 to 190 atoms): 552 to 1,884 s each on 16 vCPUs (AMD EPYC, Intel Xeon).", "r²SCAN+rVV10 force constants by finite differences in our DFT code, 2 runs (3 to 8 atoms): 35 to 415 s each on 8 vCPUs (AMD EPYC, Intel Xeon)."]}